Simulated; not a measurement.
{"formula": "YCrSeO6", "space_group": "P-31c", "property": "dielectric response", "method": {"name": "r²SCAN+U (U = 1 eV on Cr) finite displacements for the vibrations and the Born charges, by forces and Berry phases, and HSE06 perturbation theory for the electronic permittivity, at 0 K, in its magnetic order and averaged over that order's domains", "program": "dft", "known_error": "In our tests of this method on magnetic insulators in which HSE06 gave a value, most of them with a U, the electronic permittivity was typically 5% from the measured one (12 crystals, whose mean errors reached 10%), and the static one typically 7% (15, many measured at room temperature, whose mean errors reached 21%)."}, "notes": ["Perturbation theory here doesn't take r²SCAN with spin, so the electronic permittivity is HSE06's, on the same structure.", "The indices and the reflectance, at normal incidence, hold well below the gap and above the vibrations, and the polarisability is by Clausius and Mossotti's relation. A single permittivity is a mean over directions, and the single index and the reflectance follow from the mean electronic permittivity. The principal indices are listed lowest first, and the birefringence is their spread.", "Tensors have x along a and y in the plane of a and b, and a Born tensor is that of the atom at its site's listed position, with a row for each direction of the field.", "The listed frequencies are harmonic, at Γ and transverse, with each degenerate set given once. Stability away from Γ wasn't calculated.", "The remaining notes are on the crystal's structure and ground state.", "In our tests on oxides, the gap in r²SCAN with a U missed measured ones by 0.5 eV on average, and was about as often too wide as too narrow.", "r²SCAN+U can choose the wrong magnetic order, or give one to a crystal that really has none."], "structure": {"cell": {"a": 4.969, "c": 9.638}, "sites": [["Y", "2b", 0, 0, 0], ["Cr", "2c", "1/3", "2/3", 0.25], ["Se", "2d", "2/3", "1/3", 0.25], ["O", "12i", 0.0249, 0.3788, 0.6437]], "relaxed_in": "r²SCAN+U (U = 1 eV on Cr)", "starting_structure": "a calculated one from the Open Quantum Materials Database"}, "values": {"static_permittivity": 13.1, "electronic_permittivity": 3.93, "ionic_permittivity": 9.19, "refractive_index": 1.98, "principal_refractive_indices": [1.869, 2.037, 2.037], "birefringence": 0.168, "reflectance_below_the_gap": 0.109, "electronic_polarisability_Å3_per_formula_unit": 12.2, "static_permittivity_tensor": [[13.8, 0, 0], [0, 13.8, 0], [0, 0, 11.8]], "electronic_permittivity_tensor": [[4.15, 0, 0], [0, 4.15, 0], [0, 0, 3.49]], "born_charges_e": [{"site": "Y", "mean": 4.36, "tensor": [[4.02, -0.14, 0], [0.14, 4.02, 0], [0, 0, 5.04]]}, {"site": "Cr", "mean": 2.84, "tensor": [[3.33, 0, 0], [0, 3.33, 0], [0, 0, 1.85]]}, {"site": "Se", "mean": 4.95, "tensor": [[5.48, 0, 0], [0, 5.48, 0], [0, 0, 3.9]]}, {"site": "O", "mean": -2.02, "tensor": [[-2.26, -0.27, 0.32], [-0.12, -2.02, -0.62], [0.3, -0.75, -1.8]]}], "infrared_active_frequencies_cm-1": [139, 171, 172, 235, 243, 326, 373, 423, 489, 521, 562, 570, 595, 668], "permittivity_that_each_adds": [0.2, 2.83, 1.58, 0.31, 0.05, 0.17, 0.77, 0.15, 2.01, 0.31, 0.11, 0.35, 0.34, 0.01], "other_optical_frequencies_cm-1": [114, 162, 238, 245, 275, 332, 380, 385, 403, 426, 507, 536, 577, 581, 603, 609, 681, 722, 723, 748], "highest_polar_longitudinal_frequency_cm-1": 759}, "ground_state": {"method": "r²SCAN+U", "program": "dft", "energy_above_hull_meV_per_atom": 39, "magnetic_order": "antiferromagnetic"}, "notes_on_the_results": {"notes": ["Of the 9.19 that the ions add to the mean permittivity, 2.83 comes from the vibration at 171 cm⁻¹ (kinetic energy 70% Y and 17% O), 2.01 from that at 489 cm⁻¹ (79% O and 14% Cr) and 1.58 from that at 172 cm⁻¹ (51% Y and 45% O). The lowest vibration that adds 0.1 or more is at 139 cm⁻¹ (98% Y), and adds 0.20. The polar vibrations' mean frequency, weighted by what each adds and taken over inverse squares, is 222 cm⁻¹.", "The lowest optical vibration's kinetic energy is 41% O, 35% Se and 24% Cr, and the highest one's 72% O, 17% Se and 11% Cr.", "The structure's symmetry forbids piezoelectricity.", "For comparison, the crystal was relaxed again and calculated wholly in PBEsol, with a U of 2.8 eV on Cr. Its volume there is 0.6% smaller. Its gap on the k-mesh is then 1.99 eV. That gives a mean electronic permittivity of 4.76 and a static one of 14.5, with the lowest vibration at 113 cm⁻¹. That relaxation, and any run in PBEsol with phonons or Berry phases, count in this record's times, but not in its values."]}, "run_times": {"this_property": ["r²SCAN+U finite-difference Γ-point phonons with their ground state (36 atoms, 54 k-points, spin-polarised): 28 min on 16 vCPUs (AMD EPYC).", "r²SCAN+U single point with Berry-phase polarisation, 28 runs (36 atoms, 72 k-points, spin-polarised): 32 to 80 s each on 16 vCPUs (AMD EPYC), summing to 28 min.", "HSE06 single point (36 atoms, 12 k-points, spin-polarised): 79 s on 16 vCPUs (AMD EPYC).", "HSE06 DFPT permittivity and Born charges with their ground state (36 atoms, 12 k-points, further k-points of its own for the field's response, spin-polarised): 12 min on 32 vCPUs (AMD EPYC).", "PBEsol+U single point (36 atoms, 24 k-points, spin-polarised): 27 s on 4 vCPUs (AMD EPYC).", "PBEsol+U single point (36 atoms, 96 k-points, spin-polarised): 27 s on 16 vCPUs (AMD EPYC).", "PBEsol+U relaxation (36 atoms, 24 k-points, spin-polarised, 5 steps): 21 s on 16 vCPUs (AMD EPYC).", "PBEsol+U single point with band energies, 3 runs (36 atoms, 96 k-points, spin-polarised): from 36 s (bands at 34 k-points) to 53 s (bands at 70 k-points) on 16 vCPUs (AMD EPYC), summing to 2.1 min.", "PBEsol+U DFPT Γ-point phonons, permittivity and Born charges with their ground state (36 atoms, 54 k-points, further k-points of its own for the field's response, spin-polarised): 7.5 min on 16 vCPUs (AMD EPYC).", "Together these used 25 vCPU-hours."]}}